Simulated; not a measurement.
{"formula": "AuSn", "space_group": "I4/mmm", "property": "Mössbauer parameters", "of": {"nucleus": "197Au"}, "method": {"name": "r²SCAN", "program": "dft", "known_error": "Those of linear gold(I) were 11 to 38% too small, and those of square-planar gold(III) up to 1.9 mm/s off, most of all where the measured one is near zero."}, "notes": ["Spin–orbit coupling is left out, which can move the gradients at and beside Au and Sn. In our tests it moved some heavy elements' by next to nothing, and Bi's in Bi₂Se₃ by over half.", "The line was fitted to shifts from −1.47 to +2.45 mm/s, so one outside that range may be further off."], "structure": {"cell": {"a": 8.174, "c": 5.624}, "sites": [["Au", "8i", 0.2415, 0, 0], ["Sn", "8j", 0.2239, 0.5, 0]], "relaxed_in": "r²SCAN", "starting_structure": "a calculated one from the Alexandria database"}, "values": {"sites": {"Au": {"isomer_shift_mm_per_s": null, "quadrupole_splitting_mm_per_s": -0.56, "Vzz_1e21_V_per_m2": -5.14, "asymmetry": 0.42, "Vzz_axis": "at right angles to c"}}}, "ground_state": {"method": "r²SCAN", "program": "dft", "energy_above_hull_meV_per_atom": 93, "magnetic_order": "none"}, "notes_on_the_results": {"notes": ["The parameters are for atoms at rest. Velocities are for the γ ray of 77.3 keV. The splitting has the sign of eQVzz, for the ground level's tabulated quadrupole moment Q of +547 mb (Stone, IAEA, INDC(NDS)-0833, 2021).", "At Au the isomer shift comes out as +4.13 mm/s.", "By Löwdin's projections in the DFT code, Au's d orbitals hold 9.65 electrons, and dxy + dx²−y² − (dxz + dyz)/2 − dz² is 0.00, with z along the axis of Vzz. These counts move charge from anions to cations, so they compare only between sites with like neighbours, and to about 0.03 electron. A positive imbalance makes Vzz more positive, but uneven p orbitals, which aren't counted, often outweigh it.", "The isomer shift is against a source in Pt, from the density at the nucleus by a straight line that is fitted to the measured shifts of 12 sites. It misses those by nearly a fifth of their range, so the shift isn't given as a value.", "The remaining notes are on the crystal's structure and ground state.", "The crystal's relaxation began in space group I4/m with 8 atoms in the primitive cell, and ended within 0.03 Å of the higher symmetry of space group I4/mmm.", "The crystal lies 93 meV per atom above another structure of this formula, a measured one (COD 1510301) in space group P6_3/mmc."]}, "run_times": {"this_property": ["r²SCAN single point with electric field gradients (8 atoms, 2,592 k-points): 91 s on 4 vCPUs (Intel Xeon).", "r²SCAN single point with electric field gradients on a coarser k-mesh as a check (8 atoms, 1,215 k-points): 77 s on 4 vCPUs (Intel Xeon).", "r²SCAN single point (8 atoms, 500 k-points): 28 s on 4 vCPUs (AMD EPYC).", "Together these used 13 vCPU-minutes."]}}